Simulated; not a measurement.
{"formula": "NaCN", "space_group": "Pmmn", "property": "Seebeck coefficient against doping and temperature", "of": {"carriers": "electrons"}, "method": {"name": "Boltzmann equation at a constant relaxation time, on r²SCAN's bands with spin–orbit coupling", "program": "The DFT code and BoltzTraP2 26.3.1", "known_error": "In our only tests with gaps over 1 eV in r²SCAN, on three oxides and TiCoSb, whose gaps reach 2.2 eV, it fell short of all 14 measured coefficients, typically by a third."}, "notes": ["BoltzTraP2 interpolated the bands from 444 k-points that symmetry leaves distinct, and misses further points near the edges by about 1 meV.", "Each mass is that of one parabolic band with as many electrons and the same conductivity or Seebeck coefficient.", "The values without an axis are for grains of all orientations side by side.", "While one sign of carrier conducts, the coefficient depends on how the relaxation time changes with energy, and not on its length. The second set of values has scattering in proportion to the density of states, which in doped crystals missed measurements by more, nearly always falling short, and sometimes had the wrong sign.", "Doping only moves the Fermi level in the static crystal's bands, which is crude at 10²¹ per cm³. Phonon drag and polarons are left out, and whether the crystal can be so doped or so heated isn't calculated.", "The remaining notes are on the crystal's structure and ground state.", "The gap in r²SCAN is typically 20 to 30% too narrow, by our tests."], "caution": "Some of these results are doubtful; see the notes after them.", "values": {"net_doping_per_cm3": [1e+18, 1e+19, 1e+20, 1e+21], "seebeck_coefficient_microvolt_per_K": {"300 K": [-749, -551, -353, -159], "600 K": [-813, -614, -416, -218], "900 K": [-845, -647, -448, -250]}, "seebeck_coefficient_with_scattering_by_density_of_states_microvolt_per_K": {"300 K": [-732, -534, -336, -149], "600 K": [-801, -603, -405, -208], "900 K": [-834, -636, -437, -239]}, "seebeck_coefficient_by_axis_microvolt_per_K": {"a": {"300 K": [-742, -544, -346, -153], "600 K": [-805, -607, -408, -211], "900 K": [-837, -639, -440, -242]}, "b": {"300 K": [-770, -572, -373, -175], "600 K": [-831, -632, -434, -235], "900 K": [-864, -666, -468, -269]}, "c": {"300 K": [-772, -573, -375, -179], "600 K": [-831, -632, -434, -234], "900 K": [-856, -657, -459, -258]}}, "conductivity_over_relaxation_time_1e18_per_ohm_m_s": {"300 K": [0.014, 0.14, 1.4, 14], "600 K": [0.014, 0.14, 1.4, 14], "900 K": [0.014, 0.14, 1.4, 14]}, "conductivity_over_relaxation_time_by_axis_1e18_per_ohm_m_s": {"a": {"300 K": [0.031, 0.31, 3.1, 31], "600 K": [0.03, 0.3, 3.0, 30], "900 K": [0.028, 0.28, 2.8, 28]}, "b": {"300 K": [0.0078, 0.078, 0.79, 8.8], "600 K": [0.0093, 0.093, 0.94, 9.8], "900 K": [0.01, 0.1, 1.0, 10]}, "c": {"300 K": [0.0029, 0.029, 0.29, 3.2], "600 K": [0.0035, 0.035, 0.35, 3.6], "900 K": [0.0037, 0.037, 0.37, 3.7]}}, "fermi_level_above_the_conduction_band_bottom_eV": {"300 K": [-0.17, -0.11, -0.04, 0.03], "600 K": [-0.38, -0.26, -0.13, 0.0], "900 K": [-0.6, -0.42, -0.24, -0.05]}, "conductivity_mass_in_electron_masses": {"300 K": [2.0, 2.0, 2.0, 2.0], "600 K": [2.0, 2.0, 2.0, 2.0], "900 K": [2.0, 2.0, 2.0, 2.0]}, "seebeck_mass_in_electron_masses": {"300 K": [7.3, 7.3, 7.2, 6.7], "600 K": [5.9, 5.9, 5.9, 5.6], "900 K": [5.1, 5.1, 5.1, 4.9]}, "highest_power_factor_over_relaxation_time_1e10_W_per_m_K2_s": {"300 K": 36, "600 K": 68, "900 K": 87}, "doping_at_that_power_factor_per_cm3": {"300 K": 1e+21, "600 K": 1e+21, "900 K": 1e+21}, "seebeck_coefficient_at_that_power_factor_microvolt_per_K": {"300 K": -159, "600 K": -218, "900 K": -250}, "gap_of_these_bands_eV": 5.67}, "structure": {"origin_choice": 2, "cell": {"a": 3.604, "b": 5.392, "c": 4.853}, "sites": [["Na", "2a", 0.25, 0.25, 0.2147], ["C", "2b", 0.25, 0.75, 0.3768], ["N", "2b", 0.25, 0.75, 0.1361]], "relaxed_in": "r²SCAN", "starting_structure": "a calculated one from the Materials Project"}, "ground_state": {"method": "r²SCAN", "program": "dft", "energy_above_hull_meV_per_atom": 191, "magnetic_order": "none"}, "notes_on_the_results": {"notes": ["The bands have a gap of 5.67 eV, against a gap of 5.67 eV without spin–orbit coupling.", "Within 0.3 eV of their bottom, the conduction bands have minima at the zone-boundary point k = (0.5, 0.5, 0.5) (one valley, shared by 2 bands) and at Γ (one valley, 0.08 eV higher). Here k is in the reciprocal axes of the conventional cell. Valleys with a barrier of under 15 meV between them count as one.", "The highest power factor is sought among the dopings of 10¹⁷ to 10²¹ per cm³ that give the coefficient the carriers' own sign, and leave the Fermi level within 0.5 eV of the gap. At 300, 600 and 900 K it is still rising at one of those limits.", "The remaining notes are on the crystal's structure and ground state.", "Learned potentials relaxed some other structures of this formula and put them higher, and DFT didn't calculate them, so one may still be lower."]}, "run_times": {"this_property": ["r²SCAN+SOC single point with band energies, 3 runs (6 atoms, 120 k-points): from 9 s (bands at 157 k-points) to 11 s (bands at 81 k-points) on 16 vCPUs (Intel Xeon), summing to 30 s.", "BoltzTraP2, band interpolation and Boltzmann transport (6 atoms, 7 bands, 444 irreducible k-points): 6 s on 4 vCPUs (AMD EPYC).", "BoltzTraP2, band interpolation and search for valleys (6 atoms, 7 bands, 444 irreducible k-points): 4 s on 4 vCPUs (AMD EPYC).", "Together these used 8.7 vCPU-minutes."]}}